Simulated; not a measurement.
{"formula": "SrHAsO4·H2O", "space_group": "Pbca", "property": "band gap under pressure", "method": {"name": "r²SCAN, from cells of slightly less and more volume with the shape and atoms relaxed, at 0 K", "program": "dft", "known_error": "In our tests of r²SCAN on nine mostly stiff crystals without moments, the gap's dE/d ln V was on average 1.0 eV from the measured one and its dE/dP 7 meV per GPa, though a soft crystal's error per GPa can be many times that."}, "notes": ["The remaining notes are on the crystal's structure and ground state.", "The gap in r²SCAN is typically 20 to 30% too narrow, by our tests."], "values": {"gap_slope_with_pressure_meV_per_GPa": 44.5, "gap_slope_with_log_volume_eV": -2.47, "least_direct_gap_slope_with_log_volume_eV": -2.52, "hydrostatic_bulk_modulus_GPa": 55.4}, "structure": {"cell": {"a": 7.465, "b": 8.442, "c": 14.212}, "sites": [["Sr", "8c", 0.1356, 0.1779, 0.0832], ["H", "8c", 0.055, 0.6681, 0.6223], ["H", "8c", 0.1025, 0.6021, 0.7222], ["H", "8c", 0.2271, 0.7523, 0.3052], ["As", "8c", 0.1443, 0.0532, 0.3872], ["O", "8c", 0.0136, 0.6591, 0.0566], ["O", "8c", 0.0749, 0.6198, 0.8421], ["O", "8c", 0.1386, 0.5982, 0.6556], ["O", "8c", 0.1716, 0.5417, 0.4535], ["O", "8c", 0.1975, 0.1612, 0.2847]], "relaxed_in": "r²SCAN", "starting_structure": "a measured one from the Crystallography Open Database"}, "ground_state": {"method": "r²SCAN", "program": "dft", "energy_above_hull_meV_per_atom": 0, "band_gap_eV": 4.94, "magnetic_order": "none"}, "notes_on_the_results": {"notes": ["With 2% less and more volume (steps of 0.02 in ln V), and the shape and atoms relaxed, the pressure changes by +1.18 and −1.03 GPa, which is a bulk modulus of 55.4 GPa. Each 1% of volume changes a by 0.33%, b by 0.20% and c by 0.47%.", "The r²SCAN gap changes by +50 meV when squeezed and by −49 meV when stretched, so dE/d ln V is −2.47 eV and dE/dP is 44.5 meV per GPa.", "The least direct gap changes by +51 meV when squeezed and by −50 meV when stretched, so its dE/d ln V is −2.52 eV and its dE/dP is 45.6 meV per GPa."]}, "run_times": {"this_property": ["r²SCAN relaxation in a fixed cell, 8 runs (80 atoms, 48 k-points): from 32 s to 2.0 min (both of those: 5 steps) on 16 vCPUs, summing to 8.8 min.", "r²SCAN single point with band energies, 3 runs (80 atoms, bands at 36 k-points): from 21 s to 57 s (both of those: 12 k-points) on 16 vCPUs, summing to 2.2 min.", "Together these used 2.9 vCPU-hours."]}}